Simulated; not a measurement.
{"formula": "MgZr2Ir2", "space_group": "Immm", "property": "Bader charges", "method": {"name": "r²SCAN, with Bader's analysis of the density", "program": "our DFT code", "known_error": "In our tests on over 100 crystals, our DFT code's and VASP's mean charges of an element differed by 0.01 e in the median, and by about 0.3 e at most, in perchlorates, where our DFT code's match a calculation with all the electrons."}, "notes": ["A Bader charge is not an oxidation state: in a salt it's usually smaller, and in an alloy it also counts how the atoms share the space.", "Our own script averages the atoms' charges, and gives any maximum of the density on a bond between two like atoms of a non-metal or metalloid to those atoms.", "Electrons between the atoms, as in an electride, count as an atom's unless the density has a maximum there.", "The values leave out spin–orbit coupling."], "structure": {"cell": {"a": 4.343, "b": 5.677, "c": 7.526}, "sites": [["Mg", "2a", 0, 0, 0], ["Zr", "4j", 0.5, 0, 0.3001], ["Ir", "4h", 0, 0.2338, 0.5]], "relaxed_in": "r²SCAN", "starting_structure": "a calculated one from the Alexandria database"}, "values": {"mean_charges_e": {"Mg": 1.54, "Zr": 1.58, "Ir": -2.35}, "mean_basin_volumes_Å3": {"Mg": 5.8, "Zr": 14.7, "Ir": 28.8}}, "ground_state": {"method": "r²SCAN", "program": "our DFT code", "energy_above_hull_meV_per_atom": 50, "magnetic_order": "none"}, "run_times": {"this_property": ["Our DFT code, r²SCAN single point with Bader charges (5 atoms, 1,152 k-points): 33 s on 4 vCPUs (Intel Xeon)."]}}